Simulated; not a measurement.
{"step": "CH2CCHCCH2* → CH2CCHCCH* + H*", "face": "RhAl(110)", "about": "Part of a network of reactions for the thermal atomic layer deposition of RhAl on itself. The slab was cut from the crystal at rev-vdW-DF2's lattice (a = 2.990 Å), and is 6.4 Å thick, with its lowest 50% of atoms held and Al and Rh outermost. In rev-vdW-DF2 it had the lowest surface energy of 8 endings of 5 low-index faces that aren't polar, each in its smallest cell, at chemical potentials midway between those of the film's equilibria with its two neighbouring solids. In rev-vdW-DF2's tests of this slab with Cl, CO and an adatom, a finer k-mesh than the energies' moved an energy of adsorption by up to 0.04 eV (2.3%), a wider cell (where the site was the same) by 0.009 eV (0.5%), and more held layers by 0.06 eV (3.7%), where the percentages are of those energies' mean size.", "method": "Plane-wave PAW DFT in our DFT code. rev-vdW-DF2 made the structures and vibrations, from starts that learned potentials proposed, and r²SCAN+rVV10, optB88-vdW and RPBE are single points on those structures. optB88-vdW is close kin to rev-vdW-DF2, so their agreement shows little, and RPBE has no dispersion, so it binds large fragments too weakly. A star marks what is adsorbed. Each fragment is alone in its cell on a clean face, where a film that grows is crowded and rough. Energies are electronic, with no zero-point energy unless they say so. The slab is Al32Rh32, with its lowest 32 atoms held, in a cell of 1.01 nm² by 22.5 Å, with a dipole correction. Its k-mesh is 2×2 shifted for structures and 3×3 for energies, which are extrapolated from a Gaussian smearing of 0.2 eV. Each energy had a search for lower electronic states. rev-vdW-DF2's also tested for a magnet, and the other methods have spin only where it found one. Wavenumbers are with the slab held still, so by the reduced mass the stretch of a bond to one of its atoms is too low, by up to about half where that atom is much the lighter. Reactants and products are each at their lowest found, and apart, from runs that aren't among those timed here. Atoms count as bonded within 1.22 times the sum of their covalent radii plus 0.1 Å, and hollows of different stacking aren't told apart.", "search": "The learned potential PET-MAD began 18 scans and 40 guesses with the bonds half made, and refined the lowest, which it also tried at 24 other places. Another learned potential climbed from 32 copies of the lowest tops. A second search began from a low pose of CH2CCHCCH2* that DFT had relaxed, and DFT also tried pulling that apart. DFT tried 3 of the lowest paths, and a lower one may exist. Moves between sites and conformers are taken to be faster than the step. One calculator jumped between all these structures, which is the likely cause of any warning on its trajectory's energy.", "known_errors": ["Against 15 barriers of small molecules on Ru, Rh, Ir and NiAl, derived from measurements (three are those of functionals that match molecular beams, one of them RPBE), the mean absolute error was 0.41 eV (46% of the mean size) in rev-vdW-DF2, 0.50 (55%) in r²SCAN+rVV10, 0.35 (39%) in optB88-vdW and 0.16 (18%) in RPBE. On average rev-vdW-DF2 put the 7 from the gas 0.56 eV (77%) too low, the 5 splittings on the surface 0.29 eV (31%) too low and the 3 recombinations 0.28 eV (22%) too high. In rev-vdW-DF2, 29 differences between them of over 0.2 eV (0.87 on average) were 58% off, and 86% had the right sign. So rev-vdW-DF2 missed our pass mark (0.2 eV and 25%, with differences under 50% off and 85% right in sign). RPBE met it. Trends between faces are barely tested. No measured case had a halogen, a precursor or a large ligand, or was on Mo or a silicide.", "A random 162 steps were searched again on PET-MAD alone, about three times as hard and from another seed. In rev-vdW-DF2 its top was over 0.1 eV lower (about 14% of a typical barrier) in 24, and that much higher in 11. Only 10 of the lower ones were converged saddles that lead to the products, and those were at most 0.5 eV lower.", "As a test of the program alone, VASP made r²SCAN+rVV10 single points on the same structures for 1099 steps of smaller fragments without spin. Its barriers differed from our DFT code's by a mean 0.004 eV (0.6% of their mean size), and by at most 0.03."], "outcome": "The top is a saddle that was converged on DFT's forces, with a negative curvature along its mode. DFT relaxations from its two sides gave the structures before and after it. Those could stop at 0.05 eV/Å, so either may be a shelf and no true minimum.", "top_above_the_reactants_eV": {"rev-vdW-DF2": 0.86, "r²SCAN+rVV10": 0.78, "optB88-vdW": 1.02, "RPBE": 0.84, "range": "0.24 eV, 27% of their mean size (0.24 eV without RPBE)"}, "reaction_energy_eV": {"rev-vdW-DF2": 0.21, "r²SCAN+rVV10": 0.09, "optB88-vdW": 0.36, "RPBE": 0.2, "range": "0.27 eV, 126% of their mean size (0.27 eV without RPBE)", "signs": "agree"}, "rates": {"about": "By transition-state theory, at kT/h over the highest in free energy of the top and the two sides, with no tunnelling, diffusion or count of equivalent paths. Where two fragments meet, a constant is per site, and is to be multiplied by both coverages. The adsorbate's atoms vibrate harmonically on a rigid slab, with imaginary modes and those under 50 cm⁻¹ raised to that, which understates the entropy of what is loosely bound.", "°C": [200, 300, 400], "forward": {"rev-vdW-DF2_zero_point_change_to_the_top_eV": -0.15, "rev-vdW-DF2_prefactor_over_the_top_at_300_°C_per_s": "9.9e+12", "log10_rate_constant_per_s": {"rev-vdW-DF2": [5.4, 6.8, 7.8], "r²SCAN+rVV10": [6.2, 7.5, 8.4], "optB88-vdW": [3.7, 5.4, 6.6], "RPBE": [5.6, 6.9, 7.9], "range": [2.5, 2.1, 1.8], "range_without_RPBE": [2.5, 2.1, 1.8]}}, "backward": {"rev-vdW-DF2_zero_point_change_to_the_top_eV": 0.01, "rev-vdW-DF2_prefactor_over_the_top_at_300_°C_per_s": "8.7e+12", "log10_rate_constant_per_s": {"rev-vdW-DF2": [5.9, 7.1, 8.0], "r²SCAN+rVV10": [5.5, 6.8, 7.7], "optB88-vdW": [5.8, 7.0, 7.9], "RPBE": [6.0, 7.2, 8.1], "range": [0.5, 0.4, 0.4], "range_without_RPBE": [0.4, 0.3, 0.3]}}}, "in_rev-vdW-DF2": {"apart": {"CH2CCHCCH2*": "C to 1 Rh (×3); C to 1 Al and 1 Rh (×2)", "CH2CCHCCH*": "C to 1 Al and 2 Rh; C to 1 Al and 1 Rh (×2); C to 1 Al; C to 1 Rh", "H*": "H to 1 Al and 2 Rh"}, "along_the_path": {"before": {"eV_against_the_top_on_the_structures_mesh": -0.36, "parting_C1–H2_Å": 1.1, "bonded": "C to 1 Rh (×2); C to 1 Al and 1 Rh (×2)"}, "top": {"eV_against_the_top_on_the_structures_mesh": 0.0, "parting_C1–H2_Å": 1.59, "bonded": "C to 2 Rh; H to 1 Rh; C to 1 Al and 1 Rh (×2); C to 1 Al; C to 1 Rh"}, "after": {"eV_against_the_top_on_the_structures_mesh": -0.51, "parting_C1–H2_Å": 3.03, "bonded": "C to 1 Al and 2 Rh; H to 2 Rh; C to 1 Al and 1 Rh (×2); C to 1 Al; C to 1 Rh"}}, "at_the_top": {"bonds_to_the_slab_Å": {"C1–Rh(s)": [2.13, 2.25], "H2–Rh(s)": [1.64], "C4–Rh(s)": [2.05], "C4–Al(s)": [2.29], "C5–Al(s)": [2.36], "C7–Al(s)": [2.03], "C7–Rh(s)": [2.25], "C8–Rh(s)": [2.28]}, "own_bonds_Å": {"C1–C4": 1.4, "C4–C5": 1.37, "C5–C7": 1.47, "C7–C8": 1.41}, "bader_charge_e": -1.47, "bader_charges_e": {"C1": -0.31, "C4": -0.41, "C5": -0.14, "C7": -0.64, "C8": -0.12}, "work_function_eV": {"clean": 5.05, "with_it": 4.38}, "d_band_centre_of_the_bonded_atoms_when_clean_eV": -1.61, "largest_move_of_a_slab_atom_Å": 0.17, "wavenumbers_cm-1": "787i 158 188 222 275 309 337 389 442 474 505 534 567 729 792 861 902 923 1020 1088 1135 1204 1324 1446 1582 1799 2980 2989 3009 3062", "structure_Å": "C1 0.00 0.00 1.58; H2 -1.19 -1.06 1.60; H3 0.62 -0.41 2.38; C4 -0.44 1.32 1.59; C5 -1.36 2.20 2.11; H6 -2.00 1.90 2.95; C7 -1.39 3.58 1.61; C8 -2.36 4.47 2.10; H9 -2.13 5.54 2.17; H10 -3.13 4.12 2.80; Rh(s) 0.71 1.32 -0.10; Rh(s) -0.99 -1.00 -0.02; Al(s) -2.00 1.53 -0.07; Al(s) -0.06 3.93 0.12; Rh(s) -2.80 4.02 -0.09"}}, "run_times": ["a search for a fragment's poses with the learned potential PET-MAD (74 atoms): 749 s on 16 vCPUs (Intel Xeon).", "a search for a step's saddles with the learned potential PET-MAD, 2 runs (74 atoms): 347 to 1,014 s each on 16 vCPUs (AMD EPYC).", "rev-vdW-DF2 search for a saddle and its ends in our DFT code, with the learned potential PET-MAD choosing the steps, 3 runs (74 atoms): 418 to 2,505 s each on 16 vCPUs (AMD EPYC, Intel Xeon).", "rev-vdW-DF2 relaxation of a slab in our DFT code (64 atoms): 21 s on 16 vCPUs (AMD EPYC).", "rev-vdW-DF2 single point on a slab in our DFT code, with a search for lower electronic states, 3 runs (64 to 74 atoms): 12 to 147 s each on 16 vCPUs (AMD EPYC).", "r²SCAN+rVV10 single point on a slab in our DFT code, with a search for lower electronic states, 2 runs (64 to 74 atoms): 55 to 244 s each on 16 vCPUs (AMD EPYC, Intel Xeon).", "optB88-vdW single point on a slab in our DFT code, with a search for lower electronic states, 2 runs (64 to 74 atoms): 19 to 27 s each on 16 vCPUs (AMD EPYC).", "RPBE single point on a slab in our DFT code, with a search for lower electronic states, 2 runs (64 to 74 atoms): 16 to 171 s each on 16 vCPUs (AMD EPYC, Intel Xeon).", "searches for saddles and their ends with a learned potential, and not DFT (74 atoms): 5 s on one shared H100.", "rev-vdW-DF2 force constants of an adsorbate by finite differences in our DFT code, 2 runs (74 atoms): 259 to 357 s each on 16 vCPUs (AMD EPYC)."]}